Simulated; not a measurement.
{"formula": "C2H8B2F6LiNO", "space_group": "Cmcm", "property": "orbital make-up of the electronic states", "method": {"name": "r²SCAN+rVV10, with Löwdin's projections of the states", "program": "our DFT code", "known_error": "In our tests on 61 crystals, our DFT code and VASP agreed within 0.05 eV on a centre and 1 point on a share nine times in ten, but another choice of orbitals often changes a share by 10 to 60% of itself, and typically moves a centre by 0.1 eV, or by 0.3 for an early metal's d and 0.7 for a metal's p."}, "notes": ["Our DFT code projects the states on free atoms' orbitals, made orthogonal by Löwdin's method, and our own script averages over energy, so counts and shares are approximate.", "A shell's centre is the mean energy of the middle 80% of its filled states, over all its element's atoms, and its marks are the means around their 10% and 90% points. Its count includes its share of the bonds, so a formally empty shell has one too.", "Energies are from the valence-band top, and states are counted down to −12 eV. A shell may have gaps between its marks, so its centre is a mean and needn't be a level. Weight in a distant band can pull a mark far out, and the centre too.", "The shares of the highest filled and the lowest empty state are means over any states that are degenerate with them. Those within 0.3 eV can differ, since a flatter band nearby can outweigh that state.", "The remaining notes are on the crystal's structure and ground state.", "The gap in r²SCAN+rVV10 is typically 20 to 30% too narrow, by our tests."], "caution": "Some of these results are doubtful; see the notes after them.", "structure": {"cell": {"a": 8.963, "b": 11.374, "c": 7.402}, "sites": [["Li", "4a", 0, 0, 0], ["B", "8g", 0.1478, 0.1831, 0.25], ["C", "8f", 0, 0.3382, 0.087], ["O", "4c", 0, 0.9167, 0.25], ["N", "4c", 0, 0.2607, 0.25], ["H", "8f", 0, 0.2845, 0.5342], ["H", "8g", 0.0859, 0.8648, 0.25], ["H", "16h", 0.0998, 0.3928, 0.0886], ["F", "8g", 0.2286, 0.7571, 0.25], ["F", "16h", 0.1508, 0.1126, 0.0953]], "relaxed_in": "r²SCAN+rVV10", "starting_structure": "a measured one from the Crystallography Open Database"}, "values": {"filled_shells": {"B 2p": {"electrons_per_atom": 0.9, "centre_eV": -4.97, "lower_mark_eV": -6.9, "upper_mark_eV": -2.1}, "C 2p": {"electrons_per_atom": 3.2, "centre_eV": -2.69, "lower_mark_eV": -5.6, "upper_mark_eV": -1.0}, "O 2p": {"electrons_per_atom": 5.1, "centre_eV": -2.39, "lower_mark_eV": -6.2, "upper_mark_eV": -0.3}, "N 2p": {"electrons_per_atom": 3.9, "centre_eV": -3.89, "lower_mark_eV": -9.6, "upper_mark_eV": -0.2}, "H 1s": {"electrons_per_atom": 0.7, "centre_eV": -4.15, "lower_mark_eV": -10.0, "upper_mark_eV": -0.9}, "F 2p": {"electrons_per_atom": 5.6, "centre_eV": -2.95, "lower_mark_eV": -5.9, "upper_mark_eV": -1.3}}, "shares_within_0.3_eV_of_the_valence_band_top_percent": {"O 2p": 26, "N 2p": 24, "F 2p": 23, "H 1s": 11, "C 2p": 9, "B 2p": 3, "the rest": 4}, "shares_within_0.3_eV_of_the_conduction_band_bottom_percent": {"H 1s": 28, "B 2p": 4, "C 2p": 2, "N 2p": 1, "F 2p": 1, "O 2p": 1, "the rest": 63}, "shares_of_the_highest_filled_state_percent": {"N 2p": 34, "F 2p": 29, "H 1s": 16, "C 2p": 12, "B 2p": 4, "the rest": 4}, "shares_of_the_lowest_empty_state_percent": {"H 1s": 29, "B 2p": 4, "N 2p": 1, "C 2p": 1, "O 2p": 1, "the rest": 64}}, "ground_state": {"method": "r²SCAN+rVV10", "program": "our DFT code", "energy_above_hull_meV_per_atom": 86, "magnetic_order": "none"}, "notes_on_the_results": {"notes": ["What a shell has below the lowest energy that is counted, as in the 2s bands of N, O and F, is left out, so its count can be short. That limit may run through a band here, so the marks and centres of H 1s may depend on it.", "The rest of the states lies in shells that aren't named, such as most elements' outer s, or in no orbital, as between the atoms. At the conduction-band bottom it is so large that the named shells are a poor description. Most metals' empty p shells aren't projected on, so their neighbours' counts and shares take in part of that weight."]}, "run_times": {"this_property": ["Our DFT code, r²SCAN+rVV10 single point with density of states (42 atoms, 4×4×4 k-mesh, 8×8×8 k-mesh for the density of states): 41 s on 16 vCPUs (AMD EPYC)."]}}